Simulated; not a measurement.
{"formula": "EuRhSiN", "space_group": "P4/nmm", "property": "magnetic ordering temperature, exchange couplings and magnons", "method": {"name": "r²SCAN+U (U = 5.4 eV on Eu) linear response, with a classical Monte Carlo", "program": "The DFT code and UppASD 6.0.2"}, "notes": ["These values belong to the calculated collinear order, which may well not be the real one, and another order would have others.", "The spins are turned slightly, with all the electrons free to relax, and the energy is mapped on E = −Σ J e·e over pairs of unit vectors, so a positive J favours parallel spins.", "The model leaves out anisotropy, which can hold a collinear order against a small gain.", "The Curie–Weiss temperature is much rougher than an ordering temperature, and can have the wrong sign where couplings compete.", "A coupling's neighbours are the number of such pairs that an atom of its first site has, on average.", "The remaining notes are on the crystal's structure and ground state.", "r²SCAN puts Eu's filled 4f levels too high, which narrows the gap of a compound of divalent Eu or closes it, and its volume can be 5% too small. It also binds trivalent Eu too weakly, by about 0.6 eV for each Eu atom beyond its usual error, in our test against measurement.", "r²SCAN can choose the wrong magnetic order in a metal."], "caution": "Some of these results are doubtful; see the notes after them.", "structure": {"origin_choice": 2, "cell": {"a": 3.931, "c": 8.282}, "sites": [["Eu", "2c", 0.25, 0.25, 0.3488], ["Rh", "2a", 0.75, 0.25, 0], ["Si", "2c", 0.25, 0.25, 0.8451], ["N", "2c", 0.25, 0.25, 0.6383]], "relaxed_in": "r²SCAN", "starting_structure": "a guess, made by putting other elements into another crystal's structure, and relaxing or resizing it with learned potentials"}, "values": {"neel_temperature_K": null, "mean_field_temperature_K": null, "curie_weiss_temperature_K": 52, "model_keeps_the_order": false, "magnon_bandwidth_meV": null, "mean_spins_with_what_they_induce_μB": {"Eu": 6.99}, "chief_couplings": [{"pair": "Eu–Eu", "distance_Å": 3.74, "neighbours": 4, "spins": "parallel", "J_meV": 3.44}, {"pair": "Eu–Eu", "distance_Å": 3.93, "neighbours": 4, "spins": "parallel", "J_meV": 0.92}, {"pair": "Eu–Eu", "distance_Å": 5.56, "neighbours": 4, "spins": "parallel", "J_meV": -0.5}, {"pair": "Eu–Eu", "distance_Å": 6.41, "neighbours": 4, "spins": "opposed", "J_meV": -0.17}, {"pair": "Eu–Eu", "distance_Å": 6.7, "neighbours": 8, "spins": "parallel", "J_meV": -0.06}, {"pair": "Eu–Eu", "distance_Å": 8.28, "neighbours": 2, "spins": "opposed", "J_meV": 0.24}]}, "ground_state": {"method": "r²SCAN", "program": "dft", "energy_above_hull_meV_per_atom": 0, "magnetic_order": "antiferromagnetic"}, "notes_on_the_results": {"notes": ["Europium's couplings are weak, so they can be sensitive to the PAW data, to the U, and to the orbitals on which that acts, which here are orthogonalised pseudo-atomic ones.", "In this calculation it is a metal.", "All of one atom's couplings add up to: Eu +14.8 meV. In such a sum each counts as positive where it favours this order. The model fades them out between 12 and 24 Å, and each sum is of the faded ones, though the chief couplings are given whole. In the model, parallel spins lie 0.65 meV per spin above this order, with the structure held.", "Cooled in UppASD, the model ends in a spiral or canted state, 0.48 meV per spin below this order. That gain is 6.1% of the cooled state's energy. In that state the Eu–Eu pairs at 6.41 Å that are opposed in this order have a mean cosine of −0.24, and the Eu–Eu pairs at 14.33 Å that are parallel in this order have a mean cosine of −0.91.", "In a classical Monte Carlo (UppASD) the cooled state orders at 34 K, against 61 K in mean field. Since that state isn't the collinear order that was calculated, neither of its temperatures is given as a value. The order's stiffness depends on distant couplings, which fade out of the model between 12 and 24 Å, so the Monte Carlo's figure is rough.", "The response is on a k-mesh of 507 points, with a smearing of 0.1 eV.", "A metal's distant couplings converge slowly. In our test on 142 metals of up to 16 atoms, by the force theorem, a k-mesh 1.5 times as fine, with the couplings faded out by 36 Å, changed the mean-field temperature by a median 1%. It changed those stiffnesses and magnon speeds that we would give as values by a median 3%, and one in ten by over 14%, and it reversed the order's stability against small turns in 9 of the metals."]}, "run_times": {"this_property": ["r²SCAN+U single point (16 atoms, 64 k-points, spin-polarised, light settings): 23 s on 4 vCPUs (Intel Xeon).", "r²SCAN+U single point with exchange couplings (16 atoms, 507 k-points, spin-polarised): 5.5 min on 16 vCPUs (Intel Xeon).", "UppASD, classical Heisenberg Monte Carlo temperature scan with the model's ground state (4 spins and 1,800 couplings per cell, supercells of some thousands of spins): 13 min on 2 vCPUs (AMD EPYC).", "Together these used 1.9 vCPU-hours."]}}